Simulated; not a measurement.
{"formula": "RbV5Te8", "space_group": "C2/m", "property": "Bader charges", "method": {"name": "r²SCAN+rVV10, with Bader's analysis of the density", "program": "our DFT code", "known_error": "In our tests on over 100 crystals, our DFT code's and VASP's mean charges of an element differed by 0.01 e in the median, and by about 0.3 e at most, in perchlorates, where our DFT code's match a calculation with all the electrons."}, "notes": ["Sites are numbered by element in the order of the structure's list, and are given only where an element's atoms differ by 0.05 e or more.", "A Bader charge is not an oxidation state: in a salt it's usually smaller, and in an alloy it also counts how the atoms share the space.", "Our own script averages the atoms' charges, and gives any maximum of the density on a bond between two like atoms of a non-metal or metalloid to those atoms.", "Electrons between the atoms, as in an electride, count as an atom's unless the density has a maximum there.", "The values leave out spin–orbit coupling.", "The remaining notes are on the crystal's structure and ground state.", "r²SCAN+rVV10 can give a metal moments that are too large, or that the real one lacks, and can choose the wrong order.", "r²SCAN's large moments on V made several metals' volumes over 5% too large in our tests."], "structure": {"cell": {"a": 20.05, "b": 3.94, "c": 9.732, "beta": 103.79}, "sites": [["Rb", "2a", 0, 0, 0], ["V", "2d", 0, 0.5, 0.5], ["V", "4i", 0.1526, 0, 0.4981], ["V", "4i", 0.2049, 0, 0.8316], ["Te", "4i", 0.0696, 0, 0.6755], ["Te", "4i", 0.2592, 0, 0.3473], ["Te", "4i", 0.334, 0, 0.0054], ["Te", "4i", 0.4113, 0, 0.6763]], "relaxed_in": "r²SCAN+rVV10", "starting_structure": "a calculated one, made by putting other elements into a structure from the Materials Project or the Crystallography Open Database and relaxing it with the learned potential PET-OMat"}, "values": {"mean_charges_e": {"Rb": 0.8, "V": 1.15, "Te": -0.82}, "charges_of_unlike_sites_e": {"Te1": -0.83, "Te2": -0.84, "Te3": -0.82, "Te4": -0.78}, "mean_basin_volumes_Å3": {"Rb": 28.3, "V": 12.0, "Te": 35.6}}, "ground_state": {"method": "r²SCAN+rVV10", "program": "our DFT code", "energy_above_hull_meV_per_atom": 0, "magnetic_order": "ferromagnetic"}, "run_times": {"this_property": ["Our DFT code, r²SCAN+rVV10 single point with Bader charges, with its SCF unconverged (14 atoms, 294 k-points, spin-polarised): 12 min on 16 vCPUs (Intel Xeon).", "Our DFT code, r²SCAN+rVV10 single point with Bader charges (14 atoms, 294 k-points, spin-polarised): 9.9 min on 32 vCPUs (Intel Xeon).", "Together these used 8.6 vCPU-hours."]}}